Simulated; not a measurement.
{"formula": "YH3", "space_group": "P6_3cm", "property": "refractive index and optical absorption", "method": {"name": "r²SCAN by independent particles, moved to HSE06's gap, without excitons, local fields, phonons or spin–orbit coupling", "program": "dft"}, "notes": ["Optical spectrum by independent particles, in the DFT code with r²SCAN, without excitons, local fields, phonons or spin–orbit coupling. Every transition is moved up by 0.30 eV, which makes the least direct gap 0.44 eV, as in HSE06. That is also its band gap."], "caution": "Some of these results are doubtful; see the notes after them.", "structure": {"cell": {"a": 6.331, "c": 6.607}, "sites": [["Y", "6c", 0.3292, 0, 0], ["H", "2a", 0, 0, 0.0651], ["H", "4b", "1/3", "2/3", 0.4545], ["H", "6c", 0.3001, 0, 0.3403], ["H", "6c", 0.3571, 0, 0.6586]], "relaxed_in": "r²SCAN", "starting_structure": "a calculated one from the Materials Project"}, "values": {"refractive_index_at_589_nm": null, "onset_of_direct_absorption_at_1_per_μm_eV": null}, "measured": ["The measured optical gap is 2.66 eV, at room temperature, by optical transmission, on an epitaxial film, taken here to be of the form with space group P6_3cm (van Gogh et al., Physical Review B, 2001).", "A measured optical gap includes the effect of vibrations, which usually narrow it, by as much as 1 eV in the widest gaps. The exciton's binding lowers it too, and only some calculations include that. It can lie above a calculated one where the gap is indirect or forbidden, or where it is read from a Tauc plot, which depends on the kind of transition that is assumed."], "ground_state": {"method": "r²SCAN", "program": "dft", "energy_above_hull_meV_per_atom": 0, "magnetic_order": "none"}, "notes_on_the_results": {"notes": ["The unshifted direct gap is under 0.15 eV. The dipoles grow as one over that gap, and a shift doesn't shrink them, so the absorption near the edge can be far too high. So none of the figures in these notes is given as a value.", "The transition across r²SCAN's least direct gap, at Γ, is forbidden or nearly so: its Kane energy 2|p|²/m is under 0.01 eV. The first one at that point whose mean Kane energy is 1 eV or more lies 2.86 eV higher.", "Averaged over polarisations, absorption reaches 1 per μm (10⁴ cm⁻¹) at 2.27 eV, which is 1.83 eV above the band gap of 0.44 eV, and 10 per μm at 2.97 eV. At 589 nm (2.10 eV) it is 0.03 per μm. Direct absorption that is under 1 per μm, but can still matter in a thick piece, begins at the least direct gap of 0.44 eV.", "Some polarisation reaches 1 per μm at 2.25 eV, and at 2.43 eV all of them do, a spread of 0.17 eV. By axis, it is first reached at 2.43 eV across c and 2.25 eV along c.", "Up to 7 eV, the mean ε₂ has peaks of 6.6 at 3.3 eV and 7.4 at 4.6 eV.", "With the ions held, the mean permittivity is 6.30 in the static limit, for a long-wave index of 2.51 and a birefringence of 0.060. At 589 nm the mean refractive index is 2.81 (2.79 across c and 2.86 along c), with a birefringence of 0.074. That photon's energy lies above the direct gap, so the index there is the real part of a complex one, and can change fast with the wavelength. The mean index rises by 0.2492 from 656 to 486 nm, for an Abbe number of 7.3, which doesn't count, since the crystal absorbs at or near those wavelengths.", "Sunlight (AM1.5G) offers 66.8 mA/cm² above the band gap of 0.44 eV, of which a film 500 nm thick on a mirror, with no reflection at its front, absorbs 9.8. With only the radiative loss of a perfect absorber with that gap, the film's efficiency would be 1.3%.", "The shift exceeds the gap that it corrects, so the strength of the absorption near the edge is uncertain.", "The remaining notes are on the crystal's structure and ground state.", "In r²SCAN, a gap as narrow as this crystal's is often half the real one, or less."], "on_the_method": {"known_error": "Our tests don't cover a spectrum that fails its checks."}}, "run_times": {"this_property": ["HSE06 single point (24 atoms, 100 k-points): 27 s on 16 vCPUs (AMD EPYC).", "HSE06 single point with band energies (24 atoms, 100 k-points, bands at 3 k-points): 53 s on 16 vCPUs (AMD EPYC).", "r²SCAN single point with independent-particle optics, 2 runs (24 atoms, 6×6×6 k-mesh): 27 s (1 k-point for the optics, 57 empty bands) and 7.4 min (88 empty bands) on 4 vCPUs (AMD EPYC).", "Together these used 53 vCPU-minutes."]}}